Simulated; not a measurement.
{"material": "amorphous Ga₀.₈Al₀.₂O₀.₉₁N₀.₃₉ on 4H-SiC", "family": "amorphous insulators on GaN and silicon carbide", "design": {"channel": "4H-SiC", "host": "Ga", "guest": "Al", "share": 0.2, "nitrogen": 0.3}, "what": "one cell of amorphous Ga₀.₈Al₀.₂O₀.₉₁N₀.₃₉", "formula": "Al11Ga45N22O51", "method": "Quenched from the melt with the learned potential PET-MAD, which also gave the vibrations, and relaxed with its cell in r²SCAN (our DFT code). The gap with vibrations is from one snapshot, so its difference from the gap at rest is noisy. A gap is at Γ. It passes over one filled level for every 20 anions, and up to as many empty ones that are spread over fewer than ten atoms. The optical permittivity is from r²SCAN in VASP.", "check_against_measurements": {"summary": "Barriers for holes were compared with 18 photoemission values from three groups, mostly of simple oxides on GaN. A change of insulator within one group's values was 0.63 eV off, against 1.03 eV for predicting no change, but among the metal oxides alone it was hardly better than predicting no change. Barriers for electrons failed the same check (1.6 eV off, no better than no change), and oxynitrides, the interface's own dipole and the other properties are unchecked.", "properties": {"barrier for holes": {"bar": "missed, with an error in a change of 0.63 eV, where 0.5 was allowed and predicting no change gives 1.03", "least_change_taken_as_resolved": "0.65 eV"}}, "failed": {"barrier for electrons": "an error in a change of 1.63 eV, against a bar of 0.50 and 1.60 for predicting no change"}}, "known_limit": "Against 12 measured cases on GaN and SiC, ten of this method's conduction edges were within about 0.8 eV, as often high as low. MgO's was about 3 eV too low, and that of an oxide of Al and Ti 1.5 eV too high. So a change in the barrier for electrons between insulators was no better than predicting none.", "caveats": ["By our own rule, a cell is partly crystallised if its cations' strongest Bragg peak is over half a perfect crystal's. Glassy ones have 0.15 to 0.4 of it, and some lie between.", "The hybrid's gaps of these glasses can miss those of real films by about 2 eV either way. Silica's is 9.9 eV against a measured 8.9 (Afanas'ev and Stesmans, 2000), and MgO's barriers on GaN are 2.3 eV for holes and 0.1 for electrons, against a measured 1.2 and 2.8 (Supardan and colleagues, 2019)."], "quench_ps": 14.7, "partly_crystallised": false, "density_g_cm3": 4.71, "optical_permittivity_zz": 3.773, "gap_ev": {"r2scan": 2.373, "hse06": 3.345, "dielectric_dependent_pbe0": 4.206, "dielectric_dependent_pbe0_with_vibrations": 4.018}, "cations": {"Al": {"anions_around": 4.364, "median_bond_angstrom": 1.837}, "Ga": {"anions_around": 4.178, "median_bond_angstrom": 1.907}}, "largest_force_left_ev_angstrom": 0.019, "structure_from_learned_potential": {"lattice_angstrom": [[11.732, 0.0, 0.0], [0.0, 11.732, 0.0], [0.0, 0.0, 11.732]], "sites_fractional": [["N", 0.2181, 0.8899, 0.7542], ["Ga", 0.7262, 0.4491, 0.0809], ["Ga", 0.956, 0.2005, 0.4925], ["O", 0.4753, 0.7519, 0.1759], ["O", 0.7837, 0.7697, 0.3383], ["Al", 0.3603, 0.4439, 0.358], ["Ga", 0.2078, 0.8223, 0.0938], ["Al", 0.9479, 0.6044, 0.1438], ["N", 0.2025, 0.7772, 0.2502], ["O", 0.137, 0.3123, 0.0602], ["O", 0.9217, 0.6689, 0.0028], ["Al", 0.7354, 0.6584, 0.2431], ["O", 0.535, 0.2495, 0.8794], ["O", 0.0924, 0.2921, 0.7703], ["O", 0.8228, 0.32, 0.1114], ["N", 0.2261, 0.3638, 0.3361], ["N", 0.447, 0.3111, 0.6069], ["Ga", 0.9108, 0.0671, 0.2568], ["Ga", 0.6671, 0.0238, 0.1459], ["N", 0.0991, 0.5412, 0.1373], ["Al", 0.2285, 0.3846, 0.7604], ["N", 0.7636, 0.983, 0.5032], ["N", 0.6151, 0.6018, 0.3414], ["O", 0.1861, 0.1108, 0.2336], ["O", 0.3822, 0.5559, 0.2568], ["Ga", 0.4034, 0.18, 0.9152], ["Ga", 0.5784, 0.7528, 0.0429], ["O", 0.9527, 0.1876, 0.8955], ["O", 0.365, 0.9498, 0.295], ["Ga", 0.899, 0.9342, 0.5522], ["O", 0.1678, 0.719, 0.9788], ["O", 0.7154, 0.7057, 0.1001], ["O", 0.5673, 0.9256, 0.0746], ["Ga", 0.9055, 0.6993, 0.4276], ["O", 0.3788, 0.4614, 0.766], ["N", 0.8166, 0.5993, 0.5256], ["Ga", 0.5641, 0.7211, 0.7654], ["N", 0.3838, 0.7463, 0.4343], ["O", 0.6224, 0.1736, 0.4708], ["Al", 0.7419, 0.4179, 0.8146], ["Ga", 0.8964, 0.4681, 0.582], ["O", 0.0128, 0.5671, 0.6176], ["Ga", 0.5493, 0.2698, 0.7167], ["Ga", 0.848, 0.2001, 0.0151], ["O", 0.6282, 0.7929, 0.4841], ["O", 0.0489, 0.7063, 0.769], ["N", 0.6174, 0.1109, 0.718], ["Ga", 0.4081, 0.5482, 0.8924], ["Ga", 0.2908, 0.3349, 0.0294], ["Ga", 0.4824, 0.2566, 0.4662], ["O", 0.7283, 0.3625, 0.352], ["Al", 0.295, 0.6304, 0.5056], ["Ga", 0.0226, 0.7626, 0.9137], ["Ga", 0.4333, 0.9039, 0.1567], ["O", 0.7434, 0.5096, 0.9355], ["Ga", 0.1258, 0.8145, 0.6417], ["O", 0.1823, 0.5722, 0.4167], ["O", 0.7632, 0.2765, 0.8708], ["Ga", 0.9111, 0.6835, 0.672], ["O", 0.5787, 0.9575, 0.3235], ["O", 0.9676, 0.9047, 0.8944], ["N", 0.3815, 0.2066, 0.0798], ["N", 0.2359, 0.6868, 0.6359], ["Ga", 0.3302, 0.7797, 0.7342], ["O", 0.8668, 0.4138, 0.7295], ["Ga", 0.0182, 0.0015, 0.0024], ["O", 0.6216, 0.4115, 0.7279], ["Ga", 0.7182, 0.1069, 0.5883], ["Al", 0.4626, 0.0234, 0.3879], ["N", 0.818, 0.5284, 0.1939], ["Ga", 0.2568, 0.0833, 0.1018], ["Ga", 0.2403, 0.2032, 0.3441], ["O", 0.4616, 0.9886, 0.5342], ["O", 0.8088, 0.6679, 0.783], ["Ga", 0.1777, 0.5598, 0.9955], ["O", 0.0055, 0.9656, 0.3383], ["N", 0.1612, 0.0802, 0.9642], ["O", 0.6207, 0.1634, 0.2177], ["O", 0.1273, 0.1741, 0.4508], ["N", 0.8763, 0.1943, 0.3468], ["O", 0.0009, 0.051, 0.5652], ["N", 0.9843, 0.689, 0.2843], ["O", 0.3915, 0.5139, 0.4918], ["O", 0.4157, 0.6895, 0.8316], ["O", 0.1662, 0.5096, 0.8402], ["Ga", 0.2537, 0.9782, 0.876], ["Ga", 0.9283, 0.2665, 0.7538], ["N", 0.4797, 0.3455, 0.3316], ["Ga", 0.4728, 0.4712, 0.6345], ["Ga", 0.0423, 0.8376, 0.2567], ["Ga", 0.6044, 0.4457, 0.304], ["O", 0.1959, 0.4461, 0.6233], ["O", 0.9928, 0.3549, 0.5258], ["O", 0.9396, 0.0975, 0.1032], ["Ga", 0.118, 0.3907, 0.2037], ["Ga", 0.486, 0.827, 0.5359], ["O", 0.5592, 0.6151, 0.6319], ["O", 0.28, 0.2816, 0.8736], ["O", 0.7792, 0.978, 0.2446], ["O", 0.7214, 0.0968, 0.0055], ["O", 0.3841, 0.1511, 0.3938], ["Ga", 0.7151, 0.2009, 0.3466], ["O", 0.6477, 0.7498, 0.8961], ["Ga", 0.109, 0.0202, 0.4542], ["Ga", 0.6638, 0.1522, 0.8715], ["Al", 0.7779, 0.6636, 0.9314], ["Ga", 0.1401, 0.6289, 0.2746], ["O", 0.5163, 0.6049, 0.0032], ["N", 0.3255, 0.4884, 0.0208], ["Ga", 0.4902, 0.0046, 0.6988], ["N", 0.3137, 0.934, 0.0489], ["Ga", 0.1321, 0.4185, 0.4725], ["O", 0.0575, 0.8851, 0.107], ["Ga", 0.4535, 0.5205, 0.1178], ["Al", 0.7044, 0.8975, 0.3832], ["Ga", 0.1103, 0.2225, 0.9121], ["Al", 0.1349, 0.5816, 0.7042], ["N", 0.577, 0.4134, 0.1384], ["N", 0.9719, 0.7953, 0.5626], ["O", 0.392, 0.0537, 0.824], ["O", 0.0062, 0.4029, 0.3085], ["O", 0.8493, 0.2014, 0.6259], ["Al", 0.2822, 0.8454, 0.3656], ["N", 0.484, 0.8433, 0.6962], ["Ga", 0.4733, 0.678, 0.3179], ["O", 0.1973, 0.898, 0.4778], ["Ga", 0.8622, 0.3752, 0.2648], ["Ga", 0.6625, 0.6382, 0.5011], ["Ga", 0.5055, 0.2683, 0.1808]]}, "structure_after_r2scan": {"lattice_angstrom": [[11.975, -0.075, -0.199], [-0.075, 11.998, -0.178], [-0.199, -0.178, 11.191]], "sites_fractional": [["N", 0.2178, 0.8887, 0.7512], ["Ga", 0.7301, 0.443, 0.0816], ["Ga", 0.955, 0.1973, 0.4964], ["O", 0.474, 0.7521, 0.1716], ["O", 0.7832, 0.7698, 0.3416], ["Al", 0.3614, 0.4418, 0.3586], ["Ga", 0.2081, 0.8266, 0.0894], ["Al", 0.9472, 0.6022, 0.1483], ["N", 0.2003, 0.7792, 0.2483], ["O", 0.1391, 0.3111, 0.0582], ["O", 0.9194, 0.673, 0.0113], ["Al", 0.7355, 0.6529, 0.2482], ["O", 0.531, 0.2525, 0.885], ["O", 0.0919, 0.2939, 0.7641], ["O", 0.8284, 0.3208, 0.1165], ["N", 0.2294, 0.359, 0.3327], ["N", 0.4397, 0.3083, 0.6061], ["Ga", 0.9065, 0.0623, 0.2548], ["Ga", 0.6617, 0.022, 0.1479], ["N", 0.0945, 0.5384, 0.136], ["Al", 0.2258, 0.3856, 0.7547], ["N", 0.7672, 0.9799, 0.5114], ["N", 0.6147, 0.6004, 0.3419], ["O", 0.1891, 0.0998, 0.2385], ["O", 0.3893, 0.5498, 0.2561], ["Ga", 0.3982, 0.1867, 0.9084], ["Ga", 0.5779, 0.7452, 0.0438], ["O", 0.9503, 0.2008, 0.892], ["O", 0.3715, 0.9425, 0.2937], ["Ga", 0.9046, 0.9391, 0.5586], ["O", 0.1642, 0.7151, 0.9797], ["O", 0.7148, 0.6987, 0.1012], ["O", 0.5656, 0.9204, 0.0675], ["Ga", 0.9068, 0.7044, 0.4296], ["O", 0.3747, 0.4652, 0.762], ["N", 0.8161, 0.6042, 0.5277], ["Ga", 0.5541, 0.7221, 0.7668], ["N", 0.3823, 0.7439, 0.434], ["O", 0.6255, 0.1752, 0.4722], ["Al", 0.7401, 0.4136, 0.8146], ["Ga", 0.8928, 0.4702, 0.5785], ["O", 0.0122, 0.5669, 0.6044], ["Ga", 0.5461, 0.2656, 0.7152], ["Ga", 0.8492, 0.1999, 0.0154], ["O", 0.6242, 0.7946, 0.4823], ["O", 0.0508, 0.7001, 0.7696], ["N", 0.6134, 0.1122, 0.7204], ["Ga", 0.4012, 0.5542, 0.8927], ["Ga", 0.2888, 0.3381, 0.0282], ["Ga", 0.4867, 0.2547, 0.4633], ["O", 0.7331, 0.3644, 0.3618], ["Al", 0.2973, 0.6286, 0.5046], ["Ga", 0.0154, 0.7603, 0.9181], ["Ga", 0.4342, 0.9006, 0.1477], ["O", 0.7461, 0.5112, 0.9361], ["Ga", 0.1206, 0.8069, 0.6468], ["O", 0.1892, 0.5671, 0.4087], ["O", 0.754, 0.2814, 0.8831], ["Ga", 0.9114, 0.6833, 0.672], ["O", 0.5839, 0.9626, 0.3185], ["O", 0.9704, 0.9004, 0.882], ["N", 0.3761, 0.2104, 0.0793], ["N", 0.2323, 0.6852, 0.6354], ["Ga", 0.3277, 0.7826, 0.7358], ["O", 0.8624, 0.4146, 0.7298], ["Ga", 0.0206, 0.0009, 0.9957], ["O", 0.6204, 0.4049, 0.7215], ["Ga", 0.7179, 0.1039, 0.5932], ["Al", 0.4679, 0.025, 0.3837], ["N", 0.8215, 0.5272, 0.203], ["Ga", 0.2584, 0.0859, 0.1013], ["Ga", 0.2426, 0.2024, 0.3477], ["O", 0.4657, 0.9873, 0.5331], ["O", 0.818, 0.6782, 0.7907], ["Ga", 0.1777, 0.5608, 0.997], ["O", 0.0036, 0.9666, 0.338], ["N", 0.1582, 0.0823, 0.9583], ["O", 0.6188, 0.1647, 0.2159], ["O", 0.1311, 0.1771, 0.4563], ["N", 0.8753, 0.1938, 0.3439], ["O", 0.0048, 0.0555, 0.5692], ["N", 0.9885, 0.694, 0.2872], ["O", 0.3926, 0.5158, 0.497], ["O", 0.4104, 0.6955, 0.8405], ["O", 0.165, 0.5074, 0.8365], ["Ga", 0.2542, 0.9807, 0.875], ["Ga", 0.9335, 0.2764, 0.7463], ["N", 0.4826, 0.3491, 0.3329], ["Ga", 0.4747, 0.4658, 0.6366], ["Ga", 0.045, 0.8393, 0.2559], ["Ga", 0.6088, 0.444, 0.3101], ["O", 0.1903, 0.4458, 0.6152], ["O", 0.9845, 0.351, 0.5316], ["O", 0.9404, 0.0944, 0.0978], ["Ga", 0.1205, 0.3946, 0.2027], ["Ga", 0.4859, 0.8293, 0.5346], ["O", 0.5633, 0.6141, 0.6381], ["O", 0.2799, 0.2837, 0.8647], ["O", 0.7783, 0.9737, 0.2424], ["O", 0.7228, 0.0962, 0.0093], ["O", 0.3911, 0.1498, 0.3831], ["Ga", 0.7184, 0.2061, 0.3483], ["O", 0.6469, 0.7449, 0.896], ["Ga", 0.1128, 0.0256, 0.4564], ["Ga", 0.6575, 0.1586, 0.8799], ["Al", 0.7754, 0.6634, 0.9379], ["Ga", 0.1401, 0.6352, 0.2737], ["O", 0.5206, 0.5956, 0.0018], ["N", 0.3234, 0.4889, 0.0222], ["Ga", 0.4904, 0.0037, 0.704], ["N", 0.3107, 0.9375, 0.0438], ["Ga", 0.1214, 0.4155, 0.4627], ["O", 0.061, 0.8865, 0.1002], ["Ga", 0.4616, 0.509, 0.1156], ["Al", 0.7057, 0.8971, 0.3826], ["Ga", 0.1073, 0.2211, 0.9086], ["Al", 0.1338, 0.5797, 0.6986], ["N", 0.5834, 0.4073, 0.1366], ["N", 0.9704, 0.7999, 0.5664], ["O", 0.3877, 0.057, 0.8199], ["O", 0.0131, 0.4066, 0.3164], ["O", 0.8475, 0.1981, 0.6271], ["Al", 0.2852, 0.8478, 0.3675], ["N", 0.4788, 0.8449, 0.7017], ["Ga", 0.4735, 0.6751, 0.3167], ["O", 0.1994, 0.9064, 0.4753], ["Ga", 0.8663, 0.3772, 0.2747], ["Ga", 0.6634, 0.6448, 0.5079], ["Ga", 0.5064, 0.2678, 0.1787]]}, "run_times": ["r²SCAN and HSE06 on the channel's crystal in our DFT code (8 atoms): 8 s on 16 vCPUs (Intel Xeon).", "melt, quench and vibrations of the glass with PET-MAD, 6 runs (129 atoms): 1,604 to 1,886 s each on 4 vCPUs (Intel Xeon).", "r²SCAN relaxation of the glass in our DFT code, 6 runs (129 atoms): 150 to 509 s each on 16 vCPUs (Intel Xeon).", "levels of the glass in our DFT code, once with HSE06 and twice with dielectric-dependent PBE0, 6 runs (129 atoms): 658 to 970 s each on 16 vCPUs (Intel Xeon).", "melt and quench of the insulator on the channel with PET-MAD, 10 runs (305 atoms): 667 to 1,533 s each on 16 vCPUs (AMD EPYC, Intel Xeon).", "r²SCAN relaxation of the stack in our DFT code, 10 runs (401 atoms): 176 to 958 s each on 16 vCPUs (Intel Xeon)."]}